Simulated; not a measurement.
{"formula": "SrAgAl2Si", "space_group": "Imm2", "property": "electric field gradients and quadrupole couplings", "method": {"name": "r²SCAN", "program": "dft", "known_error": "In our tests on 74 crystals, 83 quadrupole couplings of various elements lay typically 10% from the measured ones, and within 25% four times in five, though small ones can be far off."}, "notes": ["The gradients are for atoms at rest. Vzz is the tensor's principal value of largest size. A coupling is the size of eQVzz/h, for the isotope's tabulated quadrupole moment Q (Stone, IAEA, INDC(NDS)-0833, 2021). A site's number counts its element's sites in the structure's order."], "caution": "Some of these results are doubtful; see the notes after them.", "values": {"sites": {"Sr": {"Vzz_1e21_V_per_m2": 1.52, "asymmetry": 0.03, "isotope": "87Sr", "quadrupole_coupling_size_MHz": 11.2, "highest_NQR_line_MHz": 1.87}, "Ag": {"Vzz_1e21_V_per_m2": -5.48, "asymmetry": 0.79}, "Al1": {"Vzz_1e21_V_per_m2": -0.43, "asymmetry": 0.41, "Vzz_axis": "along c (towards a neighbouring Si)", "isotope": "27Al", "quadrupole_coupling_size_MHz": 1.52, "highest_NQR_line_MHz": 0.442}, "Al2": {"Vzz_1e21_V_per_m2": -1.79, "asymmetry": 0.11, "Vzz_axis": "along c", "isotope": "27Al", "quadrupole_coupling_size_MHz": 6.33, "highest_NQR_line_MHz": 1.9}, "Si": {"Vzz_1e21_V_per_m2": -0.36, "asymmetry": 0.94}}}, "structure": {"cell": {"a": 4.237, "b": 4.431, "c": 11.081}, "sites": [["Sr", "2a", 0, 0, 0], ["Ag", "2b", 0, 0.5, 0.2559], ["Al", "2a", 0, 0, 0.6173], ["Al", "2b", 0, 0.5, 0.756], ["Si", "2a", 0, 0, 0.3908]], "relaxed_in": "r²SCAN", "starting_structure": "a calculated one from the Alexandria database"}, "ground_state": {"method": "r²SCAN", "program": "dft", "energy_above_hull_meV_per_atom": 37, "magnetic_order": "none"}, "notes_on_the_results": {"notes": ["By Löwdin's projections, Al1's p orbital along the axis of Vzz holds 0.75 electrons, and the two across it 0.82 each on average; Al2's p orbital along the axis of Vzz holds 0.78 electrons, and the two across it 0.71 each on average. These counts move charge from anions to cations, so they compare only between sites with like neighbours, and to about 0.03 electron. In our tests an imbalance of under 0.2 electron followed the gradient poorly.", "At Sr, Ag and Si, a coarser mesh of k-points may change the gradient by up to a quarter, or by 0.04 × 10²¹ V/m² where it is small.", "Where the asymmetry is near 1, Vzz's sign and axis say little.", "The remaining notes are on the crystal's structure and ground state.", "The crystal lies 37 meV per atom above another structure of this formula, one from our own calculations in space group I4mm."]}, "run_times": {"this_property": ["r²SCAN single point with electric field gradients (5 atoms, 3,840 k-points): 15 s on 16 vCPUs (AMD EPYC).", "r²SCAN single point with electric field gradients (5 atoms, 1,920 k-points): 30 s on 4 vCPUs (AMD EPYC).", "r²SCAN single point (5 atoms, 864 k-points): 21 s on 4 vCPUs (AMD EPYC).", "Together these used 7.4 vCPU-minutes."]}}